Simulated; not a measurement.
{"formula": "CuUO4", "space_group": "P2_1/c", "property": "lattice thermal conductivity", "of": {"temperature_K": 300}, "method": {"name": "the phonons' Boltzmann equation with three-phonon, four-phonon and isotope scattering but none by spins, and wave-like tunnelling between branches, on forces from r²SCAN", "program": "The DFT code, phono3py 4.13 and FourPhonon 1.3, with our own scripts for the force constants", "known_error": "In our test of r²SCAN near 300 K on 44 crystals that are bonded in three dimensions, it lay typically 13% above single crystals' measured values and 50% above polycrystals', and one in ten was off by a factor of 2. None of those was a metal or a magnet, or held hydrogen."}, "notes": ["The crystal is taken as perfectly ordered, and any mixing of its elements on one kind of site, as in a solid solution, would usually lower the conductivity, and greatly if their masses differ widely.", "The conductivity is a mean over directions, for the perfect lattice as it is at 0 K, whether or not that survives to this temperature.", "The force constants were fitted to the forces in 58 randomly displaced supercells, with Born charges found by perturbation theory with PBEsol+U, on the crystal as relaxed in that, with a U of 7 eV on Cu.", "The strongest bonds set the cubic forces' share, which says little of a loosely held atom.", "The carriers' medians are weighted by the heat that each mode carries, and that of the free path needn't be the product of the other two. These medians follow whichever modes still carry the heat, so more scattering can raise them.", "Branches are counted from the lowest at each wavevector.", "The phonons' mesh has 891 wavevectors, and a listed mode's share of the heat is that of all its equivalent wavevectors together. The modes nearest Γ also stand for the longer waves that the mesh misses, so their shares, and those of the lowest frequencies, depend on the mesh.", "Tunnelling between branches is in the conductivity, and is left out of the shares of the heat and of the medians.", "An element's sites are numbered in the order in which the structure lists them.", "The heat capacity and the diffusivity too are the vibrations' alone.", "Wavevectors q are in the reciprocal axes of the conventional cell.", "The vibrations are calculated without spin–orbit coupling, which can shift them with such heavy atoms.", "The remaining notes are on the crystal's structure and ground state.", "r²SCAN can choose the wrong magnetic order, or give one to a crystal that really has none."], "caution": "The crystal's structure or ground state is in some doubt; see the notes after the results.", "values": {"conductivity_W_per_m_K": 7.9, "conductivity_by_axis_W_per_m_K": {"a": 9.4, "b": 7.5, "c": 7.4}, "principal_conductivities_W_per_m_K": [6.7, 7.5, 9.5], "isotopically_pure_conductivity_W_per_m_K": 7.9, "conductivity_in_100_nm_grains_W_per_m_K": 5.3, "conductivity_by_axis_within_one_100_nm_grain_W_per_m_K": {"a": 6.4, "b": 5.2, "c": 4.8}, "frequency_below_which_heat_is_carried_in_100_nm_grains_cm-1": {"50%": 71, "90%": 229}, "percent_of_heat_by_the_lowest_three_branches_in_100_nm_grains": 65, "lattice_thermal_diffusivity_mm2_per_s": 3.1, "isochoric_heat_capacity_MJ_per_m3_K": 2.55, "heat_carriers": {"median_free_path_nm": 37, "median_speed_km_per_s": 2.5, "median_lifetime_ps": 13, "percent_of_heat_capacity_that_carries_half_the_heat": 1.5}, "frequency_below_which_heat_is_carried_cm-1": {"50%": 56, "90%": 157}, "percent_of_heat_by_frequency_cm-1": {"0 to 50": 42, "50 to 100": 38, "100 to 150": 9, "150 to 200": 3, "200 to 250": 2, "250 to 300": 1, "over 300": 5}, "percent_of_heat_by_branch": {"1": 32, "2": 27, "3": 17, "4": 5, "5": 2, "6": 2, "7 to 36": 15}, "modes_that_carry_the_most_heat": [{"branch": 1, "at": "q = (1/9, 1/11, 0)", "equivalent_wavevectors": 4, "frequency_cm-1": 22, "speed_km_per_s": 2.9, "lifetime_ps": 73, "percent_of_heat": 1.6}, {"branch": 3, "at": "q = (0, 0, 1/9)", "equivalent_wavevectors": 2, "frequency_cm-1": 29, "speed_km_per_s": 4.5, "lifetime_ps": 54, "percent_of_heat": 1.5}, {"branch": 1, "at": "q = (0, 0, 1/9)", "equivalent_wavevectors": 2, "frequency_cm-1": 13, "speed_km_per_s": 2.3, "lifetime_ps": 210, "percent_of_heat": 1.5}, {"branch": 2, "at": "q = (0, 0, 1/9)", "equivalent_wavevectors": 2, "frequency_cm-1": 17, "speed_km_per_s": 3.0, "lifetime_ps": 120, "percent_of_heat": 1.4}, {"branch": 1, "at": "q = (1/9, 1/11, −1/9)", "equivalent_wavevectors": 4, "frequency_cm-1": 16, "speed_km_per_s": 2.5, "lifetime_ps": 92, "percent_of_heat": 1.4}, {"branch": 1, "at": "q = (0, 1/11, 0)", "equivalent_wavevectors": 2, "frequency_cm-1": 15, "speed_km_per_s": 2.5, "lifetime_ps": 160, "percent_of_heat": 1.3}, {"branch": 2, "at": "q = (1/9, 1/11, −1/9)", "equivalent_wavevectors": 4, "frequency_cm-1": 25, "speed_km_per_s": 2.5, "lifetime_ps": 75, "percent_of_heat": 1.2}, {"branch": 3, "at": "q = (1/9, 0, 0)", "equivalent_wavevectors": 2, "frequency_cm-1": 37, "speed_km_per_s": 5.0, "lifetime_ps": 31, "percent_of_heat": 1.2}], "heat_capacity_weighted_anharmonic_linewidth_percent_of_frequency": 1.8, "cubic_forces_at_classical_thermal_displacements_percent_of_harmonic": 16, "four_phonon_percent_of_heat_carrying_phonons_scattering": 6, "tunnelling_percent_of_conductivity": 3}, "structure": {"cell": {"a": 5.454, "b": 4.976, "c": 6.232, "beta": 111.58}, "sites": [["Cu", "2a", 0, 0, 0], ["U", "2d", 0.5, 0, 0.5], ["O", "4e", 0.1871, 0.2067, 0.4242], ["O", "4e", 0.3302, 0.6813, 0.6603]], "relaxed_in": "r²SCAN", "starting_structure": "a calculated one from the Materials Project"}, "ground_state": {"method": "r²SCAN", "program": "dft", "energy_above_hull_meV_per_atom": 9, "magnetic_order": "antiferromagnetic"}, "notes_on_the_results": {"notes": ["The direction of the lowest principal value lies 9° from the normal to a and b.", "The forces are those of the antiferromagnetic state that was calculated, at 0 K. Its spins then have less symmetry than the crystal, so the fit averages the force constants over their domains, and misses the harmonic forces by 0.3%. Heat that the spins carry is left out, and so is their scattering of phonons. That scattering would lower the lattice's part, above all where the spins are disordered. In our test at 300 K, MnF₂, MnO and MnTe, and NiO and Fe₂O₃ with a U, came out at 0.7 to 1.4 times their measured conductivities, but Cr₂O₃ at 3.4 times.", "The conductivity would be 6% higher without four-phonon scattering, and unchanged in the relaxation-time approximation.", "Our own correction for the longest sound waves, which phono3py's mesh samples poorly, gives 10% of the conductivity.", "The grains' walls are taken to scatter every phonon. The conductivity in grains includes 0.27 W/(m K) of tunnelling, which was calculated again with the walls' scattering added to the modes' widths. The values by axis within one grain include tunnelling.", "Tunnelling isn't calculated again for the mean values without four-phonon scattering and with one isotope of each element, but is held at 0.27 W/(m K).", "By the fitted force constants, the lowest optical mode at Γ is 79 cm⁻¹, with 57% of its kinetic energy on U, 32% on Cu and 10% on O; and the lowest mode of the waves that double the cell, at q = (1/2, 0, 0), is 46 cm⁻¹, moving the atoms mostly along c, with 81% of its kinetic energy on U and 19% on O (10% on O1). A mode can be low because its atoms are heavy, so these shares needn't show which atom is held most loosely.", "A separate calculation of its harmonic spectrum, by frozen waves, found no imaginary mode at its own wavevectors.", "The remaining notes are on the crystal's structure and ground state.", "Without a U, the gap in r²SCAN of a compound with moments on an open d shell can be several times too narrow."]}, "run_times": {"this_property": ["Drawing of randomly displaced supercells: 2 s on 4 vCPUs (AMD EPYC).", "r²SCAN single point, 62 runs (spin-polarised): from 24 s (72 atoms, 6 k-points) to 3.6 min (120 atoms, 18 k-points) on 16 vCPUs (AMD EPYC), summing to 72 min.", "PBEsol+U single point, 3 runs (24 atoms, spin-polarised): from 18 s (36 k-points) to 93 s (150 k-points) on 16 vCPUs (AMD EPYC), summing to 2.4 min.", "PBEsol+U single point, 2 runs (24 atoms, 3×3×3 k-mesh, spin-polarised, light settings): 21 to 32 s each on 4 vCPUs (AMD EPYC).", "PBEsol+U search for the lowest filling of the orbitals, 2 runs (24 atoms, 12 k-points, spin-polarised, light settings): 22 to 26 s each on 4 vCPUs (AMD EPYC).", "PBEsol+U relaxation (24 atoms, 36 k-points, spin-polarised, 10 steps): 1.8 min on 16 vCPUs (AMD EPYC).", "PBEsol+U single point with band energies, 2 runs (24 atoms, 150 k-points, spin-polarised): 95 s (bands at 75 k-points) and 2.4 min (bands at 156 k-points) on 16 vCPUs (AMD EPYC).", "PBEsol+U DFPT permittivity and Born charges with their ground state (24 atoms, 80 k-points, 96-point k-mesh for the field's response in a reduced basis, spin-polarised): 10 min on 16 vCPUs (AMD EPYC).", "phono3py and FourPhonon, phonon Boltzmann transport with three-phonon scattering and randomly sampled four-phonon processes, after a fit of force constants to given forces (12 atoms, 891 three-phonon q-points): 7.5 min on 16 vCPUs (AMD EPYC).", "Together these used 26 vCPU-hours."]}}